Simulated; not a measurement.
{"formula": "MgMn4S8", "space_group": "F-43m", "property": "orbital make-up of the electronic states", "method": {"name": "r²SCAN, with Löwdin's projections of the states", "program": "our DFT code", "known_error": "In our tests on 61 crystals, our DFT code and VASP agreed within 0.05 eV on a centre and 1 point on a share nine times in ten, but another choice of orbitals often changes a share by 10 to 60% of itself, and typically moves a centre by 0.1 eV, or by 0.3 for an early metal's d and 0.7 for a metal's p."}, "notes": ["Our DFT code projects the states on free atoms' orbitals, made orthogonal by Löwdin's method, and our own script averages over energy, so counts and shares are approximate.", "A shell's centre is the mean energy of the middle 80% of its filled states, over all its element's atoms, and its marks are the means around their 10% and 90% points. Its count includes its share of the bonds, so a formally empty shell has one too.", "Energies are from the Fermi level, and states are counted down to −12 eV, or −17 for S 3p. A shell may have gaps between its marks, so its centre is a mean and needn't be a level. Weight in a distant band can pull a mark far out, and the centre too.", "Densities of states are of both spins, and are converged to about 5%, except beside narrow peaks and in dips. Those at the Fermi level are averaged over about 0.1 eV, so beside a steep edge they take in its tail.", "The rest of the states lies in shells that aren't named, such as most elements' outer s, or in no orbital, as between the atoms. Most metals' empty p shells aren't projected on, so their neighbours' counts and shares take in part of that weight.", "The remaining notes are on the crystal's structure and ground state.", "Without a U, r²SCAN can turn an insulating sulfide or selenide with moments into a metal, as r²SCAN did GaV₄S₈ in our tests, though most such metals had no gap in HSE06 either.", "r²SCAN can give a metal moments that are too large, or that the real one lacks, and can choose the wrong order."], "caution": "The crystal's structure or ground state is in some doubt; see the notes after the results.", "structure": {"cell": {"a": 10.025}, "sites": [["Mg", "4a", 0, 0, 0], ["Mn", "16e", 0.3807, 0.3807, 0.3807], ["S", "16e", 0.1378, 0.1378, 0.1378], ["S", "16e", 0.617, 0.617, 0.617]], "relaxed_in": "r²SCAN", "starting_structure": "a calculated one from the Materials Project"}, "values": {"filled_shells": {"Mn 3d": {"electrons_per_atom": 5.2, "centre_eV": -3.9, "lower_mark_eV": -5.4, "upper_mark_eV": -2.2}, "S 3p": {"electrons_per_atom": 4.8, "centre_eV": -3.54, "lower_mark_eV": -5.5, "upper_mark_eV": -1.5}}, "states_at_the_fermi_level_per_eV_per_atom": 0.31, "mean_states_per_eV_per_atom_in_ranges_from_the_fermi_level": {"−1.5 to 0 eV": 0.25, "−0.3 to 0 eV": 0.35, "0 to 0.3 eV": 0.32, "0 to 1.5 eV": 0.62}, "shares_at_the_fermi_level_percent": {"S 3p": 60, "Mn 3d": 34, "the rest": 6}, "states_at_the_fermi_level_per_eV_per_atom_of_its_element": {"Mn 3d": 0.35, "S 3p": 0.31}}, "ground_state": {"method": "r²SCAN", "program": "our DFT code", "energy_above_hull_meV_per_atom": 56, "magnetic_order": "ferromagnetic"}, "notes_on_the_results": {"notes": ["Within 1.5 eV of the Fermi level the density of states, per eV and atom and averaged over about 0.1 eV, is highest (0.95) at +0.85 eV. It stays above half of that from +0.38 to +0.97 eV. Within 1.5 eV of the Fermi level it is lowest (0.021) at −0.75 eV.", "The remaining notes are on the crystal's structure and ground state.", "Another structure of this formula, one from the Materials Project in space group R-3m, lies 24 meV per atom below the crystal.", "The Mn ions lie on a symmetry axis and, by a rough count from the net moment, may have their d level partly filled, and no run started from a Jahn–Teller distortion that alternates from ion to ion. So r²SCAN could have missed a gap that needs such a distortion, or an order of the orbitals or charges."]}, "run_times": {"this_property": ["Our DFT code, r²SCAN single point with density of states (13 atoms, 6×6×6 k-mesh, 12×12×12 k-mesh for the density of states, spin-polarised): 41 s on 16 vCPUs (Intel Xeon)."]}}